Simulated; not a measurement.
{"formula": "Co2MnSi", "space_group": "Fm-3m", "property": "relaxed structure and ground state", "method": {"name": "rVV10", "program": "VASP 6.6.1", "in_general": "The crystal is relaxed with density functional theory in VASP, a plane-wave PAW code, using rVV10, a nonlocal van der Waals functional, with spin. DFT starts from a learned potential's guess (PET-MAD or PET-OMat) where that lies near the starting structure, and from the starting structure too where the guess goes far. A few collinear magnetic orders are tried wherever a moment survives, and the relaxation keeps the starting symmetry unless such an order lowers it. All this is at 0 K, for perfectly ordered crystals, without zero-point energy, spin–orbit coupling or a Hubbard U. VASP gives the energies, forces and stresses, and our own optimiser moves the atoms and the cell, with the stress corrected for the finite cutoff.", "caveats": ["This functional's exchange is a GGA's, which makes a magnetic insulator's gap far too narrow, or closes it. In our test rev-vdW-DF2 gave NiCl₂ 1.0 eV, where HSE06 gave 4.2."]}, "notes": ["This functional's exchange is a GGA's, which makes a magnetic insulator's gap far too narrow, or closes it. In our test rev-vdW-DF2 gave NiCl₂ 1.0 eV, where HSE06 gave 4.2."], "values": {"volume_Å3_per_atom": 11.26, "density_g_per_cm3": 7.41, "formation_energy_eV_per_atom": -0.38, "band_gap_eV": 0.0, "magnetic_order": "ferromagnetic", "net_spin_moment_μB_per_formula_unit": 5.0, "largest_atomic_spin_moment_μB": 2.84}, "structure": {"cell": {"a": 5.648}, "sites": [["Co", "8c", 0.25, 0.25, 0.25], ["Mn", "4a", 0, 0, 0], ["Si", "4b", 0.5, 0.5, 0.5]], "relaxed_in": "rVV10", "starting_structure": "a calculated one from the Materials Project", "before_relaxation": {"space_group": "Fm-3m", "cell": {"a": 5.585}, "sites": [["Co", "8c", 0.25, 0.25, 0.25], ["Mn", "4a", 0, 0, 0], ["Si", "4b", 0.5, 0.5, 0.5]]}}, "notes_on_the_results": {"notes": ["Relaxed Co₂MnSi: space group Fm-3m, 4 atoms in the primitive cell, 11.26 Å³ per atom, 7.41 g/cm³", "Neighbours: Co has 4 Mn at 2.45 Å, 4 Si at 2.45 Å and 6 Co at 2.82 Å. Mn has 8 Co at 2.45 Å and 6 Si at 2.82 Å. Si has 8 Co at 2.45 Å and 6 Mn at 2.82 Å. The shortest Mn–Mn distance is 3.99 Å and Si–Si 3.99 Å.", "Formation energy: −0.380 eV per atom, from ferromagnetic hcp Co (space group P6_3/mmc), antiferromagnetic γ-Mn (space group I4/mmm, not its usual form) and Si (space group Fd-3m).", "Magnetism: ferromagnetic, with a net moment of 5.00 μB per formula unit (μ₀M = 1.294 T). The moments within atomic spheres, whose radii are about 0.4 of each atom's shortest bond and so grow with it, are Co 1.10, Mn 2.84, Si −0.04 μB.", "This is the lowest state found from nine collinear starts. On the structure relaxed from parallel spins, rougher runs with fewer k-points give the states these energies in meV per Co or Mn atom, by the share of pairs that are opposed: parallel, 0; 1/4 of Co–Mn at 2.45 Å, 1/3 of Co–Co at 2.82 Å and half of Mn–Mn at 3.99 Å, +115; 1/4 of Co–Mn at 2.45 Å, half of Co–Co at 2.82 Å and half of Mn–Mn at 3.99 Å (0.8 μB on Co), +141. With each relaxed and with the full k-points, the best other state of this shape lies 140 meV per Co or Mn atom higher. One opposed order ends in a cell of another shape, which differs from this one by a strain of up to 15%, and lies 103 meV per Co or Mn atom above this state. That isn't a coupling of the spins, and isn't counted as one. An order that turns over less often, as with two layers up and two down, or unevenly, as with one spin in four, lies closer to parallel spins, at +115 meV per Co or Mn atom in the rougher runs, but isn't counted as the best other state. The list leaves out further states, from +148 up.", "Band gap (rVV10): none, so it is a metal. The density of states at the Fermi level, averaged over about 0.1 eV, is 0.32 per eV per atom. Its spin polarisation is 100%, in favour of the majority spin. It is a half-metal: the minority spin has a gap of 0.91 eV, with the Fermi level 0.43 eV above the gap's lower edge."]}, "run_times": {"this_calculation": ["VASP, rVV10 single point, 11 runs: from 19 s (4 atoms, 8×8×8 k-mesh, light settings) to 7.8 min (4 atoms, 8×8×8 k-mesh, spin-polarised, light settings) on 16 vCPUs (AMD EPYC), summing to 23 min.", "VASP, rVV10 single point (16 atoms, 128 k-points, spin-polarised, light settings): 4.3 min on 32 vCPUs (Intel Xeon).", "The learned potential PET-OMat, finite-difference Hessian to precondition DFT's relaxation, 6 runs: from 8 s to 10 s (both of those: 8 atoms) on 4 vCPUs (AMD EPYC), summing to 56 s.", "VASP, rVV10 relaxation, 6 runs (spin-polarised): from 71 s (4 atoms, 432 k-points, 2 steps) to 25 min (8 atoms, 216 k-points, 10 steps) on 16 vCPUs, summing to 47 min.", "VASP, rVV10 single point with band energies (4 atoms, 13×13×13 k-mesh, bands at 108 k-points, spin-polarised): 1.9 min on 16 vCPUs (AMD EPYC).", "Together these used 21 vCPU-hours."]}}